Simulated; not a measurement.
{"formula": "Cs2SO4", "space_group": "Pnma", "property": "electric field gradients and quadrupole couplings", "method": {"name": "r²SCAN", "program": "dft", "known_error": "In our tests on 74 crystals, 83 quadrupole couplings of various elements lay typically 10% from the measured ones, and within 25% four times in five, though small ones can be far off."}, "notes": ["The gradients are for atoms at rest. Vzz is the tensor's principal value of largest size. A coupling is the size of eQVzz/h, for the isotope's tabulated quadrupole moment Q (Stone, IAEA, INDC(NDS)-0833, 2021). A site's number counts its element's sites in the structure's order.", "The remaining notes are on the crystal's structure and ground state.", "The gap in r²SCAN is typically 20 to 30% too narrow, by our tests."], "caution": "The crystal's structure or ground state is in some doubt; see the notes after the results.", "structure": {"cell": {"a": 8.279, "b": 6.259, "c": 10.962}, "sites": [["Cs", "4c", 0.0121, 0.25, 0.1982], ["Cs", "4c", 0.3264, 0.25, 0.9086], ["S", "4c", 0.2587, 0.25, 0.5828], ["O", "4c", 0.2026, 0.25, 0.4536], ["O", "4c", 0.4376, 0.25, 0.5881], ["O", "8d", 0.1949, 0.056, 0.6448]], "relaxed_in": "r²SCAN", "starting_structure": "a measured one from the Crystallography Open Database"}, "values": {"sites": {"Cs1": {"Vzz_1e21_V_per_m2": -0.99, "asymmetry": 0.42, "isotope": "133Cs", "quadrupole_coupling_size_MHz": 0.082, "highest_NQR_line_MHz": 0.017}, "Cs2": {"Vzz_1e21_V_per_m2": 3.41, "asymmetry": 0.2, "isotope": "133Cs", "quadrupole_coupling_size_MHz": 0.283, "highest_NQR_line_MHz": 0.06}, "S": {"Vzz_1e21_V_per_m2": -0.4, "asymmetry": 0.43, "isotope": "33S", "quadrupole_coupling_size_MHz": 0.67, "highest_NQR_line_MHz": 0.345}, "O1": {"Vzz_1e21_V_per_m2": 13.3, "asymmetry": 0.01, "Vzz_axis": "towards a neighbouring S", "isotope": "17O", "quadrupole_coupling_size_MHz": 8.21, "highest_NQR_line_MHz": 2.46}, "O2": {"Vzz_1e21_V_per_m2": 13.1, "asymmetry": 0.02, "Vzz_axis": "along a (towards a neighbouring S)", "isotope": "17O", "quadrupole_coupling_size_MHz": 8.13, "highest_NQR_line_MHz": 2.44}, "O3": {"Vzz_1e21_V_per_m2": 13.2, "asymmetry": 0.02, "Vzz_axis": "towards a neighbouring S", "isotope": "17O", "quadrupole_coupling_size_MHz": 8.16, "highest_NQR_line_MHz": 2.45}}}, "measured": ["The measured quadrupole coupling of its S atoms is 0.813 ± 0.05 MHz, for ³³S, by solid-state NMR (quoted by Gerothanassis and Kridvin, Molecules, 2024).", "The measured asymmetry of the field gradient of its S atoms is 0.4 ± 0.1, by solid-state NMR (quoted by Gerothanassis and Kridvin, Molecules, 2024)."], "ground_state": {"method": "r²SCAN", "program": "dft", "energy_above_hull_meV_per_atom": 0, "magnetic_order": "none"}, "notes_on_the_results": {"notes": ["By Löwdin's projections, O1's p orbital along the axis of Vzz holds 1.43 electrons, and the two across it 1.77 each on average; O2's p orbital along the axis of Vzz holds 1.44 electrons, and the two across it 1.77 each on average; O3's p orbital along the axis of Vzz holds 1.43 electrons, and the two across it 1.77 each on average. These counts move charge from anions to cations, so they compare only between sites with like neighbours, and to about 0.03 electron. In our tests such counts followed large changes of a gradient, but not always those of about 10%.", "The remaining notes are on the crystal's structure and ground state.", "Learned potentials relaxed some other structures of this formula and put them higher, and DFT didn't calculate them, so one may still be lower."]}, "run_times": {"this_property": ["r²SCAN single point with electric field gradients (28 atoms, 72 k-points): 10 s on 16 vCPUs (AMD EPYC).", "r²SCAN single point (28 atoms, 72 k-points): 12 s on 16 vCPUs (AMD EPYC).", "Together these used 5.9 vCPU-minutes."]}}